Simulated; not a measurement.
{"formula": "Nb2VFe3", "space_group": "R-3m", "property": "magnetocrystalline anisotropy and orbital moments", "method": {"name": "r²SCAN with spin–orbit coupling, in the projected form, by second variation, summed by tetrahedra, without the spins' canting", "program": "dft", "known_error": "On 20 ferromagnetic metals in our tests, given their measured structures and orders, it had the measured easy direction for 16 and the anisotropy constant within a factor of two for 10, but another order can reverse its sign. r²SCAN has no unique form for spins that can tilt. On 60 random magnets with small cells, in the DFT code but with smearing, older PAW data and coarser k-meshes, the spin–orbit part in its multicollinear form, which we trust less, differed from the projected form's by a median of 21%, and had the other sign for 6."}, "notes": ["The anisotropy is for 0 K, and includes the dipolar energy. We haven't tested the orbital moments against measurements.", "The remaining notes are on the crystal's structure and ground state.", "r²SCAN can give a metal moments that are too large, or that the real one lacks, and can choose the wrong order."], "structure": {"cell": {"a": 4.885, "c": 12.077}, "sites": [["Nb", "6c", 0, 0, 0.3731], ["V", "3a", 0, 0, 0], ["Fe", "9d", 0.5, 0, 0.5]], "relaxed_in": "r²SCAN", "starting_structure": "a calculated one from the Alexandria database"}, "values": {"anisotropy_constant_MJ_per_m3": -0.87, "anisotropy_energy_meV_per_magnetic_atom": -0.15, "easy_plane_at_right_angles_to": "c", "direction_is_clear_of_the_k_point_error": true, "orbital_moments_μB": {"spins along c": {"Nb": -0.003, "Fe": 0.039}, "spins along a": {"Nb": -0.007, "Fe": 0.041}}}, "ground_state": {"method": "r²SCAN", "program": "dft", "energy_above_hull_meV_per_atom": 0, "magnetic_order": "antiferromagnetic"}, "notes_on_the_results": {"notes": ["In the calculated order, spins are parallel out to 4.23 Å, and opposed in all of the Fe–Fe pairs at 4.27 Å and in none at 4.89 Å. The real crystal's pattern can be another.", "Spin–orbit coupling is added to the collinear state by second variation. In r²SCAN the spin moments within atomic spheres are Nb ±0.06, Fe ±2.38 μB.", "The spins lie in the plane at right angles to c. Along c they cost 0.151 meV per magnetic atom more, so K = −0.87 MJ/m³, to within about 0.01 from the k-points and how they are summed.", "In meV per magnetic atom, the energy along a less that along c is made of −0.045 from spin–orbit coupling in second variation with smearing, +0.004 from removing the smearing and −0.109 from the dipolar fields between the atoms (without a sample's shape). Half the change in each element's spin–orbit energy is Nb −0.059, V +0.001, Fe +0.016. That splits what two elements cause together equally between them, and would add up to the first part if second order were exact.", "Orbital moments are means over a site's atoms, projected on orthogonalised (Löwdin) atomic orbitals, in second variation, and positive where parallel to the atom's spin.", "The dipolar part is summed over the spin density of the run without spin–orbit coupling. It leaves out each atom's field on itself, taking an atom to be all the points that lie nearest to it.", "In its projected form, r²SCAN sees the spin density only along the direction that is being tested, so a tilt of the spins away from that direction has no exchange field. Symmetry lets the spins cant when they lie along some of these directions. The projected form leaves out the energy of that canting, which can exceed the whole anisotropy, and reverse its sign.", "The finest k-mesh has 2,048 points. The directions' energies are summed on it by tetrahedra, which have no smearing but converge more slowly with the k-mesh. The density, the spin and orbital moments and the elements' shares have a Gaussian smearing of 0.1 eV. The PAW data and the cutoff, of 561 eV, are the defaults of the DFT code."]}, "run_times": {"this_property": ["r²SCAN single point (12 atoms, 256 k-points, spin-polarised): 74 s on 4 vCPUs (Intel Xeon).", "NumPy and SciPy, dipolar sum over the spin density: 19 s on 4 vCPUs (Intel Xeon).", "r²SCAN single point with force-theorem magnetic anisotropy, continued from the converged state (12 atoms, 256 k-points, 2,048-point k-mesh for the non-self-consistent bands, spin-polarised): 12 min on 4 vCPUs (Intel Xeon).", "Together these used 55 vCPU-minutes."]}}